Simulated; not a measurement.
{"formula": "Tl2GeO3", "space_group": "Cmc2_1", "property": "lattice thermal conductivity", "of": {"temperature_K": 600}, "method": {"name": "the phonons' Boltzmann equation with three-phonon, four-phonon and isotope scattering, and wave-like tunnelling between branches, on forces from r²SCAN+rVV10", "program": "The DFT code, phono3py 4.13 and FourPhonon 1.3, with our own scripts for the force constants", "known_error": "In our tests near 300 K, some in PBEsol, crystals that were too anharmonic for this method or had imaginary modes came out at 0.3 to 4 times the measured value."}, "notes": ["The crystal is taken as perfectly ordered, and any mixing of its elements on one kind of site, as in a solid solution, would usually lower the conductivity, and greatly if their masses differ widely.", "Wavevectors q are in the reciprocal axes of the conventional cell.", "The vibrations are calculated without spin–orbit coupling, which can shift them with such heavy atoms.", "The remaining notes are on the crystal's structure and ground state.", "The gap in r²SCAN+rVV10 is typically 20 to 30% too narrow, by our tests.", "With spin–orbit coupling a gap in r²SCAN+rVV10 is usually too narrow, so it needn't be nearer the real one than the gap without."], "caution": "Some of these results are doubtful; see the notes after them.", "structure": {"cell": {"a": 15.746, "b": 5.45, "c": 4.971}, "sites": [["Tl", "8b", 0.1617, 0.2326, 0], ["Ge", "4a", 0, 0.3117, 0.4709], ["O", "4a", 0, 0.3814, 0.1136], ["O", "8b", 0.0971, 0.1826, 0.542]], "relaxed_in": "r²SCAN+rVV10", "starting_structure": "a calculated one from the Alexandria database"}, "values": {"conductivity_W_per_m_K": null}, "ground_state": {"method": "r²SCAN+rVV10", "program": "dft", "energy_above_hull_meV_per_atom": 5, "magnetic_order": "none"}, "notes_on_the_results": {"notes": ["The conductivity isn't settled, since at 600 K the calculated widths of its phonons are on average 13.4% of their frequencies, and we trust this perturbation theory only up to 8%. Without four-phonon scattering, whose calculated rates are unsure once they are so high, the mean width would be 7.9%. The fitted force constants give no imaginary phonon.", "Much of the heat would pass by tunnelling between modes, which this method overestimates in a crystal of weakly bound layers, chains or molecules. The solution itself came to 0.73 W/(m K), as a mean over directions. That and the figures below may be far off, and count as no values. In our tests, crystals that were too anharmonic mostly came out at 0.4 to 0.9 times their measured conductivities, but CuI at 4 times. The force constants were fitted to the forces in 118 randomly displaced supercells, with Born charges found by perturbation theory with r²SCAN.", "By direction, the solution came to 0.50 W/(m K) along a, 0.69 along b and 0.99 along c. The lowest isn't settled, since much of it is tunnelling between modes, which this method overestimates across weakly bound layers or chains.", "The heat capacity is 2.20 MJ/(m³ K). In displacements as large as classical thermal motion's, the cubic forces are 26% of the harmonic ones. The strongest bonds set that figure, which says little of a loosely held atom. Over all the modes, most of which carry little heat, the phonons' widths are on average 13.4% of their frequencies, and would be 7.9% without four-phonon scattering. Four-phonon collisions make 28% of the scattering of those that carry the heat.", "Half of the heat is carried by phonons below 26 cm⁻¹, and nine tenths below 277, in a spectrum that reaches 851 and whose widest gap runs from 521 to 689. Half is carried by free paths of over 7.7 nm, in modes that hold 0.79% of the heat capacity. Half is carried by phonons that are faster than 1.5 km/s, and half by those that live longer than 5.4 ps. These medians follow whichever modes still carry the heat, so more scattering can raise them.", "By frequency, in steps of 50 cm⁻¹ from zero, the shares of the heat are 71, 7, 4, 3, 1, 5, 2, 2, 0 and 3%, with 3% above 500. By branch, counted from the lowest at each wavevector, the first 6 carry 16, 27, 23, 3, 4 and 1%, and the other 30 together 27%.", "These are the 8 modes with the largest shares of the heat on this mesh of 726 wavevectors, each with its number of equivalent wavevectors, its frequency, speed and lifetime, and their joint share: branch 3 at q = (0, 1/11, 0), ×2, 13 cm⁻¹, 2.3 km/s, 40 ps, 4.2%; branch 2 at q = (0, 0, 1/11), ×2, 11 cm⁻¹, 1.7 km/s, 56 ps, 3.8%; branch 3 at q = (0, 1/11, 1/11), ×4, 22 cm⁻¹, 2.6 km/s, 12 ps, 3.2%; branch 3 at q = (0, 0, 1/11), ×2, 18 cm⁻¹, 2.8 km/s, 17 ps, 3.0%; branch 2 at q = (0, 1/11, 0), ×2, 10 cm⁻¹, 1.8 km/s, 39 ps, 2.5%; branch 2 at q = (1/3, 0, 1/11), ×4, 14 cm⁻¹, 1.6 km/s, 21 ps, 2.2%; branch 3 at q = (1/3, 1/11, 1/11), ×8, 26 cm⁻¹, 2.2 km/s, 5.6 ps, 1.9%; branch 2 at q = (1/3, 1/11, 1/11), ×8, 15 cm⁻¹, 1.4 km/s, 13 ps, 1.7%. The modes nearest Γ also stand for the longer waves that the mesh misses, so their shares, and those of the lowest frequencies, depend on the mesh. The four-phonon rates are sampled at random, so the lifetime and share of a mode that is scattered mostly that way can be far off.", "It would be 30% higher without four-phonon scattering, the same with one isotope of each element, and the same by relaxation times, which treat every collision as resisting the flow. Tunnelling between modes gives 40% of it, or 0.29 W/(m K), which is left out of the shares of the heat above. Our own correction for the longest sound waves, which phono3py's mesh samples poorly, gives 8% of the conductivity. In grains of 100 nm, whose walls scatter every phonon, it is 0.66 W/(m K), or 90% as much. That includes 0.29 W/(m K) of tunnelling, which was calculated again with the walls' scattering added to the modes' widths. Of the heat in those grains, tunnelling aside, half is carried below 29 cm⁻¹ and nine tenths below 325, and the lowest three branches carry 60%. Tunnelling isn't calculated again for the mean values without four-phonon scattering and with one isotope of each element, but is held at 0.29 W/(m K).", "By the fitted force constants, the lowest optical mode at Γ is 43 cm⁻¹, moving the atoms mostly along b, with 97% of its kinetic energy on Tl; and the lowest mode of the waves that double the cell, at the zone-boundary point q = (1, 0, 0), is 18 cm⁻¹, moving the atoms mostly along b, with 72% of its kinetic energy on Tl, 17% on Ge and 11% on O. Under 40 cm⁻¹ the fit can be off by tens of cm⁻¹, and can hide a weak instability. A mode can be low because its atoms are heavy, so these shares needn't show which atom is held most loosely.", "At 600 K its phonons are strongly damped. Heat then also shifts their frequencies, which is left out, and can change the value by a third or more.", "A separate calculation of its harmonic spectrum, by frozen waves, found no imaginary mode at its own wavevectors."]}, "run_times": {"this_property": ["Drawing of randomly displaced supercells: 2 s on 4 vCPUs (AMD EPYC).", "r²SCAN+rVV10 single point, 98 runs: from 4 s (36 atoms, 2×2×2 k-mesh) to 28 s (60 atoms, 4 k-points) on 16 vCPUs, summing to 12 min.", "r²SCAN+rVV10 single point, 24 runs: from 7 s (36 atoms, 6 k-points) to 11 s (48 atoms, 4 k-points) on 4 vCPUs (AMD EPYC), summing to 3.5 min.", "r²SCAN DFPT permittivity and Born charges with their ground state (12 atoms, 48 k-points, further k-points of its own for the field's response): 10 s on 16 vCPUs (AMD EPYC).", "phono3py and FourPhonon, phonon Boltzmann transport with three-phonon scattering and randomly sampled four-phonon processes, after a fit of force constants to given forces (12 atoms, 726 three-phonon q-points): 3.4 min on 16 vCPUs (AMD EPYC).", "Together these used 4.5 vCPU-hours."]}}